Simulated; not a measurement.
{"formula": "Ba3CoRu2O9", "space_group": "Cmcm", "property": "surface energy and band edges", "of": {"face": "(0 0 1)", "termination": "half a plane of Co, with BaO3 at 1.20 Å beneath it as cut"}, "method": {"name": "r²SCAN+U (U = 2.3 eV on Co) on a slab", "program": "dft", "known_error": "Magnets with a gap are untested, and on ten faces of other crystals ionisation energies were on average 0.8 eV too low in r²SCAN and 0.4 eV off in HSE06, and up to 1.7 and 1.1 too low. No slab in those tests had a U."}, "notes": ["The slab was started in the crystal's magnetic order, and no other was tried at the face.", "The band edges are the crystal's own, and leave out the face's states in the gap.", "The moments are sizes, for each element's outermost atoms, however deep those lie. Each is within a sphere whose radius is about 0.4 of its atom's shortest bond, so a change in that bond at the face changes the value by that alone.", "The cut leaves half of one plane on each side, and a face that ends in a whole plane can have very different values.", "The cut breaks 20.8 Ba–O (2.91 to 2.99 Å) and 10.4 Co–O (2.06 to 2.10 Å) bonds per nm², for the two new faces together.", "The slab is bare and stoichiometric. A learned potential (PET-OMat) chose its cut and starting positions, from which r²SCAN+U relaxed it, with its middle held. A reconstruction may have been missed.", "The remaining notes are on the crystal's structure and ground state.", "The crystal's structure is within 0.1 Å of space group P6_3/mmc.", "r²SCAN+U can choose the wrong magnetic order, or give one to a crystal that really has none.", "With a U, an order of the d orbitals can distort a crystal far more than it really does."], "caution": "Some of these results are doubtful; see the notes after them.", "values": {"surface_energy_J_per_m2": 1.02, "ionisation_energy_eV": 4.55, "electron_affinity_eV": 3.29, "gap_at_face_eV": 0.96, "filled_surface_states_above_valence_top_eV": 0.31, "tensile_surface_stress_averaged_over_directions_N_per_m": -0.7, "outer_atoms_move_out_from_slab_middle_A": {"Co": -0.57}, "moment_within_spheres_of_topmost_atoms_μB": {"Co": 2.33, "Ru": 1.29}, "their_moment_within_spheres_in_the_crystal_μB": {"Co": 2.62, "Ru": 1.41}}, "structure": {"cell": {"a": 5.778, "b": 9.979, "c": 14.2}, "sites": [["Ba", "4c", 0, 0.0026, 0.25], ["Ba", "8f", 0, 0.3352, 0.0892], ["Co", "4a", 0, 0, 0], ["Ru", "8f", 0, 0.331, 0.6543], ["O", "4c", 0, 0.5184, 0.25], ["O", "8f", 0, 0.1671, 0.5855], ["O", "8g", 0.2266, 0.7435, 0.25], ["O", "16h", 0.2409, 0.4113, 0.5824]], "relaxed_in": "r²SCAN+U (U = 2.3 eV on Co)", "starting_structure": "a calculated one from the Materials Project", "slab": {"atoms": 120, "thickness_A": 28.4, "surface_cell": {"a": 5.78, "b": 9.98, "gamma": 90.0}}}, "ground_state": {"method": "r²SCAN+U", "program": "dft", "energy_above_hull_meV_per_atom": 0, "magnetic_order": "antiferromagnetic"}, "notes_on_the_results": {"notes": ["A calculation of the band edges in HSE06 failed.", "In the slab's middle, the orbitals that have a U started from the crystal's own filling. Near its faces they went on from a thinner slab's, which had started from that too. The free atoms were slightly shaken. Some or all of the outer Co ions ended in another filling than the crystal's. The outer ions' other fillings weren't searched, and one may lie lower.", "Another cut of this face, which the learned potential puts about as low or lower, wasn't calculated to the end or failed a check.", "The remaining notes are on the crystal's structure and ground state.", "The crystal's relaxation began in space group P6_3/mmc with 30 atoms in the primitive cell, and didn't keep that symmetry.", "The crystal has moments on Ru, which has no U, and in our tests on such compounds the gap in r²SCAN+U was typically a third of HSE06's.", "The ground state leaves out spin–orbit coupling, which is strong on Ru, and can change or remove the moments, and with them the order and any gap."]}, "run_times": {"this_property": ["The learned potential PET-OMat, first guess at the structure, which DFT may not use (60 atoms): 13 s on 4 vCPUs (AMD EPYC).", "The learned potential PET-OMat, screening and relaxations of candidate slabs, 5 runs: from 11 s (at most 96 atoms) to 16 min (at most 200 atoms, 9 faces) on 16 vCPUs, summing to 22 min.", "r²SCAN+U relaxation in a fixed cell, 3 runs (spin-polarised, cell with vacuum): from 21 min (180 atoms, 8 k-points, 8 steps) to 47 min (240 atoms, 4 k-points, 6 steps) on 32 vCPUs (Intel Xeon), summing to 91 min.", "r²SCAN+U relaxation in a fixed cell, 9 runs (spin-polarised): from 3.1 min (60 atoms, 20 k-points, 6 steps) to 31 min (120 atoms, 12 k-points, cell with vacuum, 7 steps) on 16 vCPUs (Intel Xeon), summing to 94 min.", "r²SCAN+U single point, 16 runs (spin-polarised): from 40 s (60 atoms, 6 k-points, cell with vacuum) to 27 min (240 atoms, 6 k-points, cell with vacuum) on 16 vCPUs, summing to 2.1 h.", "r²SCAN+U single point with band energies (240 atoms, 6 k-points, bands at 14 k-points, spin-polarised, cell with vacuum): 25 min on 32 vCPUs (Intel Xeon).", "r²SCAN+U single point with band energies, 3 runs (spin-polarised): from 26 s (60 atoms, 18 k-points, bands at 1 k-point) to 47 min (180 atoms, 10 k-points, bands at 22 k-points, cell with vacuum) on 16 vCPUs (Intel Xeon), summing to 66 min.", "HSE06 single point with band energies (60 atoms, 8 k-points, bands at 6 k-points, spin-polarised): 4.5 min on 32 vCPUs (Intel Xeon).", "HSE06 single point, out of memory, 2 runs (spin-polarised, cell with vacuum): 85 s (120 atoms, 6 k-points) and 2.7 min (180 atoms, 4 k-points) on 16 vCPUs (Intel Xeon).", "HSE06 single point, unfinished (60 atoms, 6 k-points, spin-polarised, cell with vacuum): 20 h on 16 vCPUs (Intel Xeon).", "HSE06 single point, with its SCF unconverged (120 atoms, 6 k-points, spin-polarised, cell with vacuum): 1.7 h on 32 vCPUs (Intel Xeon).", "Together these used 523 vCPU-hours.", "These runs were for 4 cuts of its faces together."]}}